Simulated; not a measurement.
{"formula": "Pt4GeSi3", "space_group": "Pm", "property": "orbital make-up of the electronic states", "method": {"name": "r²SCAN, with Löwdin's projections of the states", "program": "our DFT code", "known_error": "In our tests on 61 crystals, our DFT code and VASP agreed within 0.05 eV on a centre and 1 point on a share nine times in ten, but another choice of orbitals often changes a share by 10 to 60% of itself, and typically moves a centre by 0.1 eV, or by 0.3 for an early metal's d and 0.7 for a metal's p."}, "notes": ["Our DFT code projects the states on free atoms' orbitals, made orthogonal by Löwdin's method, and our own script averages over energy, so counts and shares are approximate.", "A shell's centre is the mean energy of the middle 80% of its filled states, over all its element's atoms, and its marks are the means around their 10% and 90% points. Its count includes its share of the bonds, so a formally empty shell has one too.", "Energies are from the Fermi level, and states are counted down to −12 eV, or −17 for Ge 4s, Ge 4p and Si 3p. A shell may have gaps between its marks, so its centre is a mean and needn't be a level. Weight in a distant band can pull a mark far out, and the centre too.", "Densities of states are of both spins, and are converged to about 5%, except beside narrow peaks and in dips. Those at the Fermi level are averaged over about 0.1 eV, so beside a steep edge they take in its tail.", "The rest of the states lies in shells that aren't named, such as most elements' outer s, or in no orbital, as between the atoms. Most metals' empty p shells aren't projected on, so their neighbours' counts and shares take in part of that weight.", "These states are calculated without spin–orbit coupling, which would split Pt 5d."], "structure": {"cell": {"a": 5.665, "b": 3.627, "c": 6.008, "beta": 90.14}, "sites": [["Pt", "1a", 0, 0, 0], ["Pt", "1a", 0.4933, 0, 0.8995], ["Pt", "1b", 0.0166, 0.5, 0.4003], ["Pt", "1b", 0.5035, 0.5, 0.5235], ["Ge", "1a", 0.6855, 0, 0.2916], ["Si", "1a", 0.1851, 0, 0.6217], ["Si", "1b", 0.3231, 0.5, 0.1217], ["Si", "1b", 0.8233, 0.5, 0.7856]], "relaxed_in": "r²SCAN", "starting_structure": "a calculated one from the Open Quantum Materials Database"}, "values": {"filled_shells": {"Pt 5d": {"electrons_per_atom": 8.9, "centre_eV": -4.94, "lower_mark_eV": -7.4, "upper_mark_eV": -2.7}, "Ge 4s": {"electrons_per_atom": 1.5, "centre_eV": -9.72, "lower_mark_eV": -12.4, "upper_mark_eV": -2.8}, "Ge 4p": {"electrons_per_atom": 2.8, "centre_eV": -5.0, "lower_mark_eV": -9.0, "upper_mark_eV": -1.5}, "Si 3p": {"electrons_per_atom": 2.7, "centre_eV": -5.23, "lower_mark_eV": -9.0, "upper_mark_eV": -1.6}}, "states_at_the_fermi_level_per_eV_per_atom": 0.23, "mean_states_per_eV_per_atom_in_ranges_from_the_fermi_level": {"−1.5 to 0 eV": 0.21, "−0.3 to 0 eV": 0.21, "0 to 0.3 eV": 0.25, "0 to 1.5 eV": 0.34}, "shares_at_the_fermi_level_percent": {"Pt 5d": 41, "Si 3p": 27, "Ge 4p": 10, "Ge 4s": 4, "the rest": 18}, "states_at_the_fermi_level_per_eV_per_atom_of_its_element": {"Pt 5d": 0.19, "Ge 4s": 0.073, "Ge 4p": 0.18, "Si 3p": 0.16}}, "ground_state": {"method": "r²SCAN", "program": "our DFT code", "energy_above_hull_meV_per_atom": 11, "magnetic_order": "none"}, "notes_on_the_results": {"notes": ["Within 1.5 eV of the Fermi level the density of states, per eV and atom and averaged over about 0.1 eV, is highest (0.46) at the upper end of that range. Within 1.5 eV of the Fermi level it is lowest (0.17) at −1.30 eV."]}, "run_times": {"this_property": ["Our DFT code, r²SCAN single point with density of states (8 atoms, 420 k-points, 2,376-point k-mesh for the density of states): 45 s on 16 vCPUs (AMD EPYC)."]}}